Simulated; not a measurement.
{"film": "Rh", "face": "Rh(111)", "precursor": "[RhCl(CO)2]2", "co_reactants": ["O2"], "about": "A calculated cycle of thermal atomic layer deposition (ALD), in growth on one face of the film itself, so it says nothing of nucleation on another material. Its values are calculated, and use a measurement only where they say so. The precursor and the process may never have been tried, and volatility wasn't calculated. * marks an adsorbed species, (g) a gas and (s) a solid. Formulas show which atoms are joined, and no multiple bonds.", "caveat": "In rev-vdW-DF2's tests of this slab with Cl, CO and an adatom, a finer k-mesh than the energies' moved an energy of adsorption by up to 0.01 eV (0.6%), a wider cell (where the site was the same) by 0.04 eV (2.1%), and more held layers by 0.06 eV (3.0%), where the percentages are of those energies' mean size. The clean slab has no moment in rev-vdW-DF2, but r²SCAN+rVV10 has a magnetic state that is 3 meV an atom lower, which isn't used.", "series": ["Thermal ALD on Rh(111) with O2, in which the metal's precursor changes", "Thermal ALD on Rh(111) from [RhCl(CO)2]2, in which the co-reactant changes", "Thermal ALD from [RhCl(CO)2]2 and O2, in which the film or its face changes"], "conditions": "[RhCl(CO)2]2 at 10 Pa for 2 s, then O2 at 100 Pa for 10 s, each followed by 5 s in vacuum. Single RhCl(CO)2 units are in equilibrium with larger molecules, which are taken to land as such units with no barrier.", "method": {"slab": "The slab was cut from the crystal at rev-vdW-DF2's lattice (a = 3.811 Å), and is 6.6 Å thick, with its lowest 50% of atoms held.", "dft": "Plane-wave PAW DFT in our DFT code. Each adsorbed fragment and each step was calculated alone on a slab about 11 to 14 Å wide. Learned potentials proposed poses and paths, and rev-vdW-DF2 gave the structures and the adsorbates' harmonic vibrations. r²SCAN+rVV10, optB88-vdW and RPBE are single points on those. optB88-vdW is close kin to rev-vdW-DF2, so their agreement shows little. RPBE has no dispersion, and can leave a molecule unbound on those structures, which acts as a false barrier to its landing, so its kinetics means little for bulky precursors.", "network": "The steps were listed by rule: the loss of each ligand, the scissions of small fragments, chosen transfers of H and of ligands, and the ways to volatile products. A step outside that list may be faster. A metal complex or silane that any of our cycles doses is taken only in the pose in which it lands, even where a step makes it on the face. Some have a form that is lower by 0.2 to about 2 eV, so such a step can be far too slow. No step here joins C* to C2*, which can matter. ", "rates": "Harmonic transition-state theory, on the adsorbates' own modes less a saddle's lowest, with those under 50 cm⁻¹ raised to that, and ideal gases with their full entropy. There's no tunnelling, and equivalent paths count once. Diffusion and a molecule's landing in its adsorbed state are assumed to have no barrier. An atom joins or leaves a solid, with no barrier, as a bare adatom. On a flat face a lone one usually lies well above the solid, so the last ligand may leave more easily at a real step or island. A metal atom can also do so with one of the face's O, as at a kink, and in a further run with one halogen. Either can give etching, which may or may not be real. Where DFT's layers of a compound film's own elements, or of Al or Zn, gather into islands, atoms also pass straight between those and the solids, which can speed etching as well as growth, though a step's values are a lone adatom's. Other atoms first have to leave theirs.", "simulation": "Our own mean-field rate equations, with 15 sites a nm² and nothing fitted to measurements, ran from the clean face for up to 100 cycles. Residues can go on building up for thousands, so even a growth that isn't marked as still changing may later fall, or stop. By-products never return, one with a metal, Si or B but no C or H leaves no faster than its vapour pressure in that functional allows (where it isn't also a reactant, and the calculated solids and 100 Pa of O2 can make it up; RPBE's is often many powers of ten above the others', and can give false etching), and the face keeps its structure. In a cycle, residues stay on top and block the face, and a solid that their chemical potentials favour is only noted. The precursor was also run by itself, on the steps that all its cycles on this face share, and once more with its metal's carbides, nitrides, oxides and phosphides free to grow and one atomic layer of the film within reach. Any carbon of its own can also become graphite, with no barrier, in a third such run, and in no other. In those three its own O, and its N except on a nitride, are crowded as its other fragments are. No other solid has a surface of its own, so the model can miss the growth of an oxide that ends a real window. The cycles ended sooner only where they repeated exactly, or were very slow to integrate. Any others are marked as still changing if their deposit varied by over 5% plus 0.005 atoms a nm² in the last 30, unless they swing. A swing's mean can depend on the time steps. Bare foreign adatoms that are under 1e-20 a site name no solid, unless the face also holds islands of them, or bare carbon chains. A gas whose solids weren't calculated is assumed to have another halide's vapour pressure: RhCl3 takes RhI3's. In rev-vdW-DF2 at 300 °C, 37 pairs of one metal's like chlorides, bromides and iodides, of which at least one was under 100 Pa, differed by a mean 0.8 powers of ten (6% of the free energy of vaporisation), and Mo's and Rh's fluorides by up to 4.", "crowding": "A fragment's binding weakens as in DFT's layers of it, or of one with the same two or more atoms other than H, and steeply beyond the densest, which a small cell can make too sharp for a large ligand. Any other, and NH3, is raised by the layer's spreading pressure times its van der Waals footprint, and if it's volatile by at most its binding. Any attraction in DFT's layers is left out, unless single atoms gather into islands. A gas with a calculated vapour pressure counts as volatile above 1e-4 Pa, a sharp switch that can itself start or stop the growth. Only this cycle's own layers lend their curves, so another cycle on this face may crowd the same fragment differently. A molecule that may lie on top of the layer takes almost no room, so one that evaporates slowly can pile up past a layer. A metal complex's saddle is raised as its reactants are, and any other by the mean of its two sides. There are no hydrogen bonds between unlike species, so NH3 and H2O are hindered too much. In 5678 of our rev-vdW-DF2 calculations of a fragment or a saddle in a layer of another, made after this rule was chosen, the mean rise was 0.52 eV, and 0.80 eV by this rule, whose mean error was 0.50 eV (77% of the rises' mean size). 40% of those layers were of O, CO, Cl or F, and 75% on pure metals. A full layer can jam, since a step's products need their whole size in it, which can give a false lack of growth. Growth can be very sensitive to those sizes: making one residue 7% smaller cut one cycle's a hundredfold, and giving fragments that differ only in H their own sizes, in place of one, moved some onsets by over 200 K, in several functionals alike. The model also assumes that H crowds only H, that bare metal atoms crowd only each other, that a co-reactant's own O, N, halogen, Si, B, Al or Zn species crowd only each other (but for O beside a halide or oxide precursor), and that all the rest crowd each other. In DFT's layers those groups do crowd each other. The assumption stands in for a real layer's defects and for reactions on top of it, so the groups' amounts can add up to more than a real face holds. One further run has a single group."}, "checks_against_measurements": ["This model missed our pass mark against published processes (70% of each outcome right, and temperatures within 50 K, better than guessing their median and 75% in order). So did an earlier version, whose cases guided its changes. It ran at its own doses, on flat faces, and is fitted to no case, but wasn't built blind to any. Growth counted, self-limited or not, at any temperature that the paper tried, unless one foreign solid stayed favoured. The figures are rev-vdW-DF2's. Its new cases are too few for a pass. Of 6 processes that grew the metal, it grew it in 3, but all of those are just old cases with one more dose. In 6 that grew an oxide or a nitride, it grew no metal, but nothing else either. For 7 precursors, its temperatures of decomposition were a mean 219 K from the published ones (42% of the absolute temperature; +162 K with its sign), or 120 K (23%; +40 K) if their carbon can become graphite, against 85 K for guessing their median. Many of the published ones are only upper bounds, and one is disputed. On the old cases, which are no test of the changes, it grew the metal in 19 of the 24 that did (RPBE in 4, and rev-vdW-DF2 in 2 if every adsorbate crowds every other), and wrongly in 3 of the 11 that didn't. It was off by 78 K (16%; +58 K) in 18 lowest reported temperatures of growth, against 47 K for guessing, and by 267 K (50%; +255 K) in 8 of decomposition, or 126 K (24%; +37 K) with graphite, against 86 K. Temperatures outside 50 to 650 °C count as those ends, and without graphite 9 of the 15 precursors didn't decompose below 650 °C. Most of the processes that grew the metal burn the ligands of Ru, Rh or Ir, and none confirms the model's growth from a chloride, or of a silicide or an aluminide.", "Against the tabulated enthalpies of 26 whole reactions of 12 precursors (halides, carbonyls and RuO₄), for each molecule of precursor, the mean absolute error was 1.57 eV (47% of the mean size) in rev-vdW-DF2, 1.59 (47%) in r²SCAN+rVV10, 1.94 (57%) in optB88-vdW and 1.76 (52%) in RPBE. Every one was too far uphill in every method, so the methods' spread doesn't show this error. VASP repeated three of them in all but RPBE, and was a further 0.05 to 0.36 eV uphill (2% to 13% of the error). In rev-vdW-DF2, 93 differences between them of over 0.3 eV (5.1 on average) were 15% off, and 95% had the right sign. So rev-vdW-DF2 missed our pass mark (0.5 eV and 15%). For 3 that burn two precursors' ligands, the mean absolute error was 5.53 eV (8.9% of the mean size) in rev-vdW-DF2, 4.46 (7.1%) in r²SCAN+rVV10, 5.67 (9.1%) in optB88-vdW and 4.88 (7.8%) in RPBE. So rev-vdW-DF2 missed our pass mark (the same).", "Against 15 barriers of small molecules on Ru, Rh, Ir and NiAl, derived from measurements (three are those of functionals that match molecular beams, one of them RPBE), the mean absolute error was 0.41 eV (46% of the mean size) in rev-vdW-DF2, 0.50 (55%) in r²SCAN+rVV10, 0.35 (39%) in optB88-vdW and 0.16 (18%) in RPBE. On average rev-vdW-DF2 put the 7 from the gas 0.56 eV (77%) too low, the 5 splittings on the surface 0.29 eV (31%) too low and the 3 recombinations 0.28 eV (22%) too high. In rev-vdW-DF2, 29 differences between them of over 0.2 eV (0.87 on average) were 58% off, and 86% had the right sign. So rev-vdW-DF2 missed our pass mark (0.2 eV and 25%, with differences under 50% off and 85% right in sign). RPBE met it. Trends between faces are barely tested. No measured case had a halogen, a precursor or a large ligand, or was on Mo or a silicide.", "Against 9 binding energies of H, O and small molecules on Ru, Rh and Ir, derived from measurements, the mean absolute error was 0.33 eV (29% of the mean size) in rev-vdW-DF2, 0.49 (43%) in r²SCAN+rVV10, 0.33 (29%) in optB88-vdW and 0.29 (25%) in RPBE. In rev-vdW-DF2, all of them were too strong. RPBE's error is mostly that of NH₃ and two alkanes, which it binds too weakly or not at all. In rev-vdW-DF2, 7 differences between them of over 0.2 eV (0.61 on average) were 25% off, and 100% had the right sign. So rev-vdW-DF2 missed our pass mark (0.2 eV and 25%, with differences under 50% off and 85% right in sign). Trends between faces are barely tested. No measured case had a halogen, a precursor or a large ligand, or was on Mo or a compound."], "this_network": {"fragments": 19, "steps": {"with a saddle": 18, "dropped, since a fragment of theirs falls apart by itself": 1}, "layers": 5}, "how_steps_are_given": "Each functional's list is the reaction energy and the barrier (electronic, in eV), and log10 of the rate constant per second at 200, 300 and 400 °C. All are for the bare face, and count from reactants that lie apart, so crowding changes them. A rate is the constant times each reactant's coverage, and a landing's is for one site at its dose's pressure. The bonds and the prefactor are rev-vdW-DF2's, and the prefactor goes with the electronic barrier at 300 °C. The lists of fastest steps rank only scissions, chosen transfers and desorption, and not additions or most other reverse steps, which may be faster.", "cycle": {"simulation": "rev-vdW-DF2's at 250 °C", "outcome": "self-limited growth", "its last cycle's balance for each Rh atom, to two figures, without traces but with side reactions, which an endless supply of gas can make huge": "0.42 [RhCl(CO)2]2(g) + 0.16 RhCl(CO)2(g) + 0.58 O2(g) → Rh(s) + 1.2 CO2(g) + 0.5 Cl2(g) + 0.84 CO(g)", "doubt": "For its gases to leave at 250 °C, the model's crowding has to weaken their binding: Cl2's by at least 2.6 eV. On a real face they may stay, or react in another way.", "route": "One closed route along that cycle's net flows, for one unit of Rh. Others run beside it, so its net reaction needn't be the balance. On balance this route takes up no O2.", "net": {"reaction": "1/2 [RhCl(CO)2]2(g) → Rh(s) + 1/2 Cl2(g) + 2 CO(g)", "electronic energy, and free energy at 200, 300 and 400 °C with each gas at 1 bar, in eV": {"rev-vdW-DF2": [2.52, 1.08, 0.81, 0.54], "r²SCAN+rVV10": [2.77, 1.33, 1.06, 0.79], "optB88-vdW": [2.53, 1.08, 0.81, 0.54], "RPBE": [2.61, 1.17, 0.89, 0.63]}, "agreement": "The functionals agree on the sign at 300 °C, where they differ by up to 0.25 eV, or 28% of its mean size.", "by_other_methods": {"about": "Enthalpy at 298 K, partly from measurement. The gases and the solid's free atoms are in each method, in Gaussians, with rev-vdW-DF2's vibrations. The atoms condense by their elements' measured enthalpies of sublimation (CRC Handbook, 2000), and a compound forms from its elements in rev-vdW-DF2. It has no spin–orbit coupling, whose lowering of a heavy atom would put deposition further downhill. No rate or simulation uses it. Against the tabulated enthalpies of 12 reductions of gaseous halides and oxides by H₂, the mean absolute error was 0.46 eV (20% of the mean size) in ωB97M-V, 0.55 (23%) in ωB97M(2) and 0.35 (15%) in CCSD(T). So ωB97M-V missed our pass mark (0.5 eV and 15%). On the 26 reactions by which the slabs' methods were checked, the mean absolute error was 0.72 eV (21% of the mean size) in ωB97M-V, 0.85 (25%) in ωB97M(2) and 0.32 (9.4%) in CCSD(T). On the 3 that burn ligands, the mean absolute error was 1.68 eV (2.7% of the mean size) in ωB97M-V, 1.68 (2.7%) in ωB97M(2) and 0.32 (2.1%) in CCSD(T) (on the 1 that gave a value). No scored case had Rh or Ir.", "enthalpy_at_25_°C_eV": {"ωB97M-V": 1.53, "ωB97M(2)": 2.15}}}, "doses": [{"dose": "[RhCl(CO)2]2", "sum": "1/2 [RhCl(CO)2]2(g) → Rh(s) + 2 CO(g) + Cl*", "steps": [{"step": "[RhCl(CO)2]2(g) → 2 RhCl(CO)2*", "times": "1/2", "rev-vdW-DF2": [-4.76, 0.0, 3.6, 3.6, 3.5], "r²SCAN+rVV10": [-5.65, 0.0, 3.6, 3.6, 3.5], "optB88-vdW": [-4.65, 0.0, 3.6, 3.6, 3.5], "RPBE": [-2.03, 0.0, 3.6, 3.5, 2.6]}, {"step": "RhCl(CO)2* → RhCl(CO)* + CO*", "rev-vdW-DF2": [-0.39, 0.29, 10.1, 10.6, 11.0], "r²SCAN+rVV10": [-0.37, 0.31, 9.8, 10.4, 10.8], "optB88-vdW": [-0.37, 0.27, 10.2, 10.7, 11.1], "RPBE": [-0.46, 0.26, 10.4, 10.9, 11.2], "bonds_at_the_saddle": "Rh–C 2.51 Å", "log10_prefactor": 13.1}, {"step": "RhCl(CO)* → RhCl* + CO*", "rev-vdW-DF2": [0.47, 0.49, 7.5, 8.4, 9.0], "r²SCAN+rVV10": [0.51, 0.51, 7.3, 8.2, 8.9], "optB88-vdW": [0.5, 0.53, 7.1, 8.1, 8.7], "RPBE": [0.54, 0.63, 6.1, 7.2, 8.0], "bonds_at_the_saddle": "Rh–O 2.75 Å", "log10_prefactor": 12.7}, {"step": "RhCl* → Rh* + Cl*", "rev-vdW-DF2": [-0.02, 0.23, 10.1, 10.5, 10.8], "r²SCAN+rVV10": [-0.03, 0.24, 10.0, 10.4, 10.8], "optB88-vdW": [0.03, 0.26, 9.7, 10.2, 10.6], "RPBE": [0.07, 0.32, 9.2, 9.7, 10.2], "bonds_at_the_saddle": "Rh–Cl 2.86 Å", "log10_prefactor": 12.5}, {"step": "CO* → CO(g)", "times": "2", "rev-vdW-DF2": [2.1, 2.1, -5.7, -1.9, 0.7], "r²SCAN+rVV10": [2.3, 2.3, -7.8, -3.7, -0.8], "optB88-vdW": [2.0, 2.0, -4.6, -1.0, 1.5], "RPBE": [1.58, 1.58, -0.2, 2.7, 4.6], "log10_prefactor": 16.6}, {"step": "Rh* → Rh(s)", "reaction_energy_eV": {"rev-vdW-DF2": -1.55, "r²SCAN+rVV10": -1.62, "optB88-vdW": -1.47, "RPBE": -1.36}}]}, {"dose": "O2", "sum": "Cl* → 1/2 Cl2(g)", "steps": [{"step": "2 Cl* → Cl2(g)", "times": "1/2", "note": "No minimum was found for Cl2*, whose pieces stand for it.", "rev-vdW-DF2": [4.38, 4.38, -30.0, -22.0, -16.4], "r²SCAN+rVV10": [5.01, 5.01, -36.7, -27.6, -21.2], "optB88-vdW": [4.31, 4.31, -29.2, -21.4, -15.9], "RPBE": [3.31, 3.31, -18.7, -12.7, -8.5], "log10_prefactor": 16.4}]}]}, "competing_reactions": {"fastest_steps_of_each_reactant_and_ligand": {"RhCl(CO)2*": [{"step": "RhCl(CO)2* → RhCl(CO)* + CO*", "values": "as above"}, {"step": "RhCl(CO)2* → Rh(CO)2* + Cl*", "rev-vdW-DF2": [-0.25, 0.23, 10.1, 10.5, 10.8], "r²SCAN+rVV10": [-0.31, 0.25, 9.9, 10.3, 10.7], "optB88-vdW": [-0.15, 0.24, 10.1, 10.5, 10.8], "RPBE": [-0.09, 0.19, 10.5, 10.9, 11.1], "bonds_at_the_saddle": "Rh–Cl 3.29 Å", "log10_prefactor": 12.6}, {"step": "RhCl(CO)2* + O* → RhCl(CO)* + CO2*", "note": "Its top is the highest of several saddles.", "rev-vdW-DF2": [0.55, -4.0, -0.9, 1.3], "r²SCAN+rVV10": [0.75, 1.86, -6.2, -2.7, -0.3], "optB88-vdW": [0.48, 1.6, -3.4, -0.4, 1.7], "RPBE": [-0.08, 1.54, -2.8, 0.1, 2.1], "bonds_at_the_saddle": "Rh–C 2.06 Å, C–O 1.73 Å", "log10_prefactor": 13.6}, {"step": "RhCl(CO)2* → RhCl(CO)2(g)", "rev-vdW-DF2": [3.58, 3.58, -19.3, -12.8, -8.3], "r²SCAN+rVV10": [4.14, 4.14, -25.3, -17.7, -12.5], "optB88-vdW": [3.53, 3.53, -18.9, -12.4, -8.0], "RPBE": [1.92, 1.92, -1.7, 1.7, 4.1], "log10_prefactor": 18.6}], "O2*": [{"step": "O2* → 2 O*", "rev-vdW-DF2": [-2.72, 0.09, 12.3, 12.4, 12.5], "r²SCAN+rVV10": [-2.93, 0.15, 11.6, 11.9, 12.0], "optB88-vdW": [-2.72, 0.08, 12.4, 12.5, 12.6], "RPBE": [-2.58, 0.11, 12.0, 12.2, 12.3], "bonds_at_the_saddle": "O–O 1.65 Å", "log10_prefactor": 13.2}, {"step": "O2* → O2(g)", "rev-vdW-DF2": [1.7, 1.7, -1.0, 2.1, 4.2], "r²SCAN+rVV10": [1.71, 1.71, -1.1, 2.0, 4.1], "optB88-vdW": [1.73, 1.73, -1.3, 1.8, 3.9], "RPBE": [0.92, 0.92, 7.3, 8.9, 10.0], "log10_prefactor": 17.0}], "CO*": [{"step": "CO* → CO(g)", "values": "as above"}, {"step": "CO* → C* + O*", "rev-vdW-DF2": [0.96, 2.8, -16.9, -11.8, -8.2], "r²SCAN+rVV10": [0.79, 2.83, -17.2, -12.1, -8.4], "optB88-vdW": [1.0, 2.84, -17.4, -12.2, -8.5], "RPBE": [1.24, 3.04, -19.5, -13.9, -10.0], "bonds_at_the_saddle": "C–O 1.86 Å", "log10_prefactor": 12.8}]}, "the_precursor_alone": {"about": "One dose and purge of the precursor on the clean face at 400 °C, in rev-vdW-DF2's simulation.", "gases_given_off_less_taken_up_per_nm2": {"CO(g)": 460, "RhCl(CO)2(g)": -220, "Cl2(g)": 110, "[RhCl(CO)2]2(g)": -4.0, "Cl(g)": 0.0063}, "left_on_each_nm2": {"Cl*": 7.1}, "doubt": "For its gases to leave at 400 °C, the model's crowding has to weaken their binding: Cl2's by at least 2.1 eV. On a real face they may stay, or react in another way.", "one_of_its_routes": "RhCl(CO)2(g) → Rh(s) + 1/2 Cl2(g) + 2 CO(g)", "steps": [{"step": "RhCl(CO)2(g) → RhCl(CO)2*", "rev-vdW-DF2": [-3.58, 0.0, -1.6, 0.5, 2.0], "r²SCAN+rVV10": [-4.14, 0.0, -2.8, -0.5, 1.1], "optB88-vdW": [-3.53, 0.0, -1.8, 0.4, 1.8], "RPBE": [-1.92, 0.0, 1.5, 3.0, 3.6]}, {"step": "RhCl(CO)2* → RhCl(CO)* + CO*", "values": "as above"}, {"step": "RhCl(CO)* → RhCl* + CO*", "values": "as above"}, {"step": "RhCl* → Rh* + Cl*", "values": "as above"}, {"step": "CO* → CO(g)", "times": "2", "values": "as above"}, {"step": "2 Cl* → Cl2(g)", "times": "1/2", "values": "as above"}, {"step": "Rh* → Rh(s)", "values": "as above"}]}, "by_thermodynamics": {"about": "Each reactant's most favourable overall reaction by itself or with the film, whatever its rate, among the calculated solids and this network's gases, by rev-vdW-DF2's free energy at 300 °C.", "[RhCl(CO)2]2": {"reaction": "[RhCl(CO)2]2(g) → 2 Rh(s) + 2 C(s) + 2 CO2(g) + Cl2(g)", "electronic energy, and free energy at 200, 300 and 400 °C with each gas at 1 bar, in eV": {"rev-vdW-DF2": [-0.03, -0.9, -1.07, -1.24], "r²SCAN+rVV10": [0.23, -0.64, -0.81, -0.98], "optB88-vdW": [0.19, -0.68, -0.85, -1.02], "RPBE": [0.94, 0.07, -0.1, -0.27]}, "agreement": "The functionals agree on the sign at 300 °C, where they differ by up to 0.97 eV, or 137% of its mean size."}, "O2": {"reaction": "Rh(s) + O2(g) → RhO2(s)", "electronic energy, and free energy at 200, 300 and 400 °C with each gas at 1 bar, in eV": {"rev-vdW-DF2": [-2.83, -1.84, -1.45], "r²SCAN+rVV10": [-3.03, -2.04, -1.85, -1.66], "optB88-vdW": [-3.05, -2.07, -1.87, -1.68], "RPBE": [-1.83, -0.85, -0.65, -0.46]}}}, "decomposition_in_the_gas": {"method": "Single points in Gaussian bases in our DFT code, on PBE0-D3(BJ) structures, for the single steps that a search with the learned potential OrbMol-v2 found likeliest. Saddles have transition-state theory's rates, and bonds that break without one a ceiling, from rejoining at every collision. The rates are for 10 Pa of the vapour in 100 Pa of N2, and are forward ones alone, so less is lost where the products rejoin. Surfaces, chains and routes of several steps aren't counted, and can be far faster. Against 5 measured rates of silanes' and aluminium alkyls' eliminations at high pressure, the rates were off by a mean factor of 18.1 in ωB97M-V, 19.8 in PBE0-D3(BJ) and 86.0 in r²SCAN-D4. As free-energy barriers, in ωB97M-V, 8 differences between them of over 0.2 eV (0.68 on average) were 29% off, and 100% had the right sign. So ωB97M-V missed our pass mark (tenfold, with differences under 50% off and 85% right in sign). No transition metal's rate was checked, nor the slowing at low pressure. These rates aren't in the simulation.", "[RhCl(CO)2]2": {"fastest_at_400_°C": "Rh2Cl2(CO)4 → Rh2Cl2(CO)3 + CO", "log10 of a ceiling on the calculated channels' forward rate per second at 200, 300 and 400 °C": {"ωB97M-V": [-3.2, 0.6, 3.3], "PBE0-D3(BJ)": [-6.4, -2.0, 1.1], "r²SCAN-D4": [-8.6, -3.8, -0.5], "ωB97M(2)": [-6.1, -1.8, 1.2]}, "notes_on_the_results": {"doubts": ["The splitting of Rh2Cl2(CO)4 isn't counted as decomposition. In ωB97M-V, under 0.1% of the formula units in 10 Pa are single RhCl(CO)2 at 100 °C, and 0.156% at 400 °C. The total lacks their reactions with each other, and the oligomers' own channels, but for a neutral ligand's loss."]}}, "O2": {"fastest_at_400_°C": "O2 → 2 O", "log10 of a ceiling on the calculated channels' forward rate per second at 200, 300 and 400 °C": {"ωB97M-V": [-48.3, -38.7, -32.0], "PBE0-D3(BJ)": [-49.1, -39.4, -32.5], "r²SCAN-D4": [-51.4, -41.2, -34.1], "ωB97M(2)": [-47.9, -38.4, -31.7], "CCSD(T)": [-45.8, -36.6, -30.2]}}}}, "simulated_growth": {"about": "Simulated every 25 °C. Growth is the metal's atoms a nm² in the last cycle, and counts from 0.15. It's unlimited, as in chemical vapour deposition, if it's over 30 or if a dose of the precursor by itself still deposits over a quarter as much after 200 to 1,900 s of it, on the shared steps, which lack any traps or routes that this cycle's add. That deposit may then still be changing, by tenfold or more. What one reactant deposits otherwise is named at about that share, and etching is a net loss of the metal. Such rates assume an endless supply of gas. Self-limited growth needn't be saturated, since the cycle may clear the residues that stop a reactant by itself. A window is where growth is self-limited, the metal's share of the deposit is within 9 at.% of the film's, the precursor doesn't go on depositing with its residues, and no foreign solid is named. One is named only if it's favoured at the end of every dose (in unlimited growth, of the precursor's), among the elements and the incomplete set of compounds, nearly all binary, that were calculated. The face also has to hold over one atom a nm² of each of its foreign elements, even if only in whole ligands, so a solid may be favoured within a window too. Of several, the one that gains most for each of its atoms is named, though another may be more stable. All four functionals put every checked deposition from a halide, a carbonyl or RuO4 too far uphill, by about half of its enthalpy's mean size, so a lack of growth, or etching, may be false even where they agree.", "doubt": "The precursor's carbon has no sink in the model's main runs, so any that stays shuts the face, and limits the growth by assumption. A lack of deposition by the precursor alone, or a window's upper end, is therefore no sign that it's stable. In the other limit, if its carbon can also become graphite with no barrier, which may be too easy, the precursor alone first goes on depositing at 250 °C in rev-vdW-DF2. Only bare C atoms and chains become graphite, so any other fragments can jam the face, and delay that by over 100 K. RhCl3 (which is assumed to be as volatile as RhI3) or RhO2 leaves as fast as its vapour pressure in the model allows at 475 to 650 °C in rev-vdW-DF2; 550 to 650 °C in r²SCAN+rVV10; 525 to 650 °C in optB88-vdW; 350 to 400 °C in RPBE. That rate is an upper bound, and the pressure can be several powers of ten off, so any etching, onset or end of growth there is unsure. At 250 °C in rev-vdW-DF2; 275 to 300 °C in r²SCAN+rVV10; 225 to 250 °C in optB88-vdW the face grows under a layer of RhCl3*, whose volatility is assumed and whose size is rough, so that growth may be false.", "rev-vdW-DF2": {"outcomes": {"50 to 225 °C": "no growth of Rh, with solid RhO2 favoured", "250 °C": "self-limited growth", "275 to 350 °C": "no growth of Rh, with solid RhO2 favoured", "375 to 650 °C": "unlimited growth"}, "°C": [100, 150, 200, 250, 300, 350, 400], "Rh in a cycle": [0, 0, 0, 4.9, 0, 0, 230], "Rh from the precursor alone, with no sink for its carbon": [0.021, 0, 0.0092, 0.24, 3.5, 29, 220], "Rh from the precursor alone, if its residues can form solids, and its carbon graphite, with no barrier": [0.021, 0, 0.0092, 0.24, 3.5, 29, 220], "C left in broken ligands by its first dose": [0, 0, 0, 0, 0, 0, 0], "at_225_°C_where_the_cycles_give_no_growth": {"left_on_each_nm2": {"O*": 14}}}, "r²SCAN+rVV10": {"outcomes": {"50 °C": "no growth of Rh, with solid Rh2O3 favoured", "75 to 100 °C": "no growth of Rh, with solid RhO2 favoured", "125 °C": "no growth of Rh, with solid Rh2O3 favoured", "150 to 175 °C": "no growth of Rh, with solid RhO2 favoured", "200 °C": "no growth of Rh, with solid Rh2O3 favoured", "225 to 250 °C": "no growth of Rh, with solid RhO2 favoured", "275 to 325 °C": "self-limited growth", "350 °C": "no growth of Rh, with solid RhO2 favoured", "375 °C": "unlimited growth, with solid Rh2O3 favoured", "400 to 650 °C": "unlimited growth"}, "°C": [100, 150, 200, 250, 300, 350, 400], "Rh in a cycle": [0, 0, 0, 0, 1.7, 0, 18], "Rh from the precursor alone, with no sink for its carbon": [0.019, 0, 0, 0.009, 0.17, 2.2, 15], "Rh from the precursor alone, if its residues can form solids, and its carbon graphite, with no barrier": [0.019, 0, 0, 0.009, 0.17, 2.2, 15], "still_changing_in_the_last_cycle": "250 °C", "C left in broken ligands by its first dose": [0, 0, 0, 0, 0, 0, 0], "at_250_°C_where_the_cycles_give_no_growth": {"left_on_each_nm2": {"O*": 14}, "most_limiting_step": "The face is still slowly filling with O, of which the doses remove less than they bring."}}, "optB88-vdW": {"outcomes": {"50 to 200 °C": "no growth of Rh, with solid RhO2 favoured", "225 to 250 °C": "self-limited growth", "275 to 350 °C": "no growth of Rh, with solid RhO2 favoured", "375 to 650 °C": "unlimited growth"}, "°C": [100, 150, 200, 250, 300, 350, 400], "Rh in a cycle": [0, 0, 0, 3.9, 0, 0, 170], "Rh from the precursor alone, with no sink for its carbon": [0, 0, 0.006, 0.18, 2.6, 22, 160], "Rh from the precursor alone, if its residues can form solids, and its carbon graphite, with no barrier": [0, 0, 0.006, 0.18, 2.6, 22, 160], "C left in broken ligands by its first dose": [0, 0, 0, 0, 0, 0, 0], "at_200_°C_where_the_cycles_give_no_growth": {"left_on_each_nm2": {"O*": 14}}}, "RPBE": {"outcomes": {"50 to 75 °C": "no growth of Rh, with solid RhO2 favoured", "100 °C": "no growth of Rh", "125 to 325 °C": "no growth of Rh, with solid RhO2 favoured", "350 to 650 °C": "unlimited growth"}, "°C": [100, 150, 200, 250, 300, 350, 400], "Rh in a cycle": [0, 0, 0, 0, 0, 1400, 2200], "Rh from the precursor alone, with no sink for its carbon": [0.0086, 0.23, 6.5, 89, 540, 1700, 2500], "Rh from the precursor alone, if its residues can form solids, and its carbon graphite, with no barrier": [0.0086, 0.23, 6.5, 89, 540, 1700, 2500], "C left in broken ligands by its first dose": [0, 0, 0, 0, 0, 0, 0], "at_325_°C_where_the_cycles_give_no_growth": {"left_on_each_nm2": {"O*": 8.1}, "most_limiting_step": "O2* → 2 O*, in the dose and purge of O2. Its barrier on the bare face is 0.11 eV. Made ten times faster both ways, it raises the growth a few cycles later from -0.016 to 8e+02, the most of 5 tried that pile up no residue. Over the last 20 of 200 more cycles the mean growth is 8e+02 with that haste, and -0.016 without."}}, "rev-vdW-DF2, if every adsorbate crowds every other": {"50 to 225 °C": "no growth of Rh, with solid RhO2 favoured", "250 °C": "self-limited growth", "275 to 350 °C": "no growth of Rh, with solid RhO2 favoured", "375 to 650 °C": "unlimited growth"}, "rev-vdW-DF2, if a metal atom can join or leave the film with one halogen, as at a kink": {"50 to 350 °C": "no growth of Rh, with solid RhO2 favoured", "375 to 650 °C": "unlimited growth"}}, "one_simulated_cycle": {"about": "Cycle 100 of rev-vdW-DF2's simulation at 250 °C, on each nm². Only the largest amounts are given.", "doses": [{"dose": "[RhCl(CO)2]2", "gases_given_off_less_taken_up": {"CO2(g)": 5.7, "CO(g)": 4.1, "[RhCl(CO)2]2(g)": -2.1, "RhCl(CO)2(g)": -0.81, "Cl2(g)": 0.068}, "left_after_its_purge": {"RhCl3*": 2.4, "Cl*": 1.1}}, {"dose": "O2", "gases_given_off_less_taken_up": {"O2(g)": -2.9, "Cl2(g)": 2.4}, "left_after_its_purge": {"O*": 5.7, "RhCl3*": 1.0, "Cl*": 0.35}}]}, "simulated_window_up_to_400_°C": {"rev-vdW-DF2": "250 °C", "r²SCAN+rVV10": "275 to 325 °C", "optB88-vdW": "225 to 250 °C", "RPBE": "none", "agreement": "The functionals disagree on whether there is one.", "rev-vdW-DF2, if every adsorbate crowds every other": "250 °C", "rev-vdW-DF2, if a metal atom can join or leave the film with one halogen, as at a kink": "none", "what the precursor's own deposition leaves of each window if its carbon can also become graphite with no barrier": {"rev-vdW-DF2": "250 °C", "r²SCAN+rVV10": "275 to 325 °C", "optB88-vdW": "225 to 250 °C"}, "solids_within_a_cycle": "At 250 °C rev-vdW-DF2 favours solid RhO2 after O2, by 0.34 eV an atom. The model keeps such atoms on top, for another dose to remove, so a real film may be less pure, or that solid."}}